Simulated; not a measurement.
{"formula": "Mg3CdSe4", "space_group": "P-43m", "property": "Seebeck coefficient against doping and temperature", "of": {"carriers": "electrons"}, "method": {"name": "Boltzmann equation at a constant relaxation time, on HSE06's bands with spin–orbit coupling, as our own script fitted them to its levels and r²SCAN's", "program": "The DFT code and BoltzTraP2 26.3.1"}, "notes": ["BoltzTraP2 interpolated the bands from 67 k-points that symmetry leaves distinct, and misses further points near the edges by about 1 meV.", "Each mass is that of one parabolic band with as many electrons and the same conductivity or Seebeck coefficient.", "While one sign of carrier conducts, the coefficient depends on how the relaxation time changes with energy, and not on its length. The second set of values has scattering in proportion to the density of states, which in doped crystals missed measurements by more, nearly always falling short, and sometimes had the wrong sign.", "The highest power factor is sought among the dopings of 10¹⁷ to 10²¹ per cm³ that give the coefficient the carriers' own sign, and leave the Fermi level within 0.5 eV of the gap.", "Doping only moves the Fermi level in the static crystal's bands, which is crude at 10²¹ per cm³. Phonon drag and polarons are left out, and whether the crystal can be so doped or so heated isn't calculated.", "The remaining notes are on the crystal's structure and ground state.", "The gap in r²SCAN+rVV10 is typically 20 to 30% too narrow, by our tests."], "caution": "Some of these results are doubtful; see the notes after them.", "structure": {"cell": {"a": 5.97}, "sites": [["Mg", "3c", 0, 0.5, 0.5], ["Cd", "1a", 0, 0, 0], ["Se", "4e", 0.2556, 0.2556, 0.2556]], "relaxed_in": "r²SCAN+rVV10", "starting_structure": "a calculated one, made by putting other elements into a structure from the Materials Project or the Crystallography Open Database and relaxing it with the learned potential PET-OMat"}, "values": {"net_doping_per_cm3": [1e+18, 1e+19, 1e+20, 1e+21], "seebeck_coefficient_microvolt_per_K": {"300 K": [-283, -113, -29, null], "600 K": [-372, -185, -58, null], "900 K": [-426, -235, -84, null]}, "seebeck_coefficient_with_scattering_by_density_of_states_microvolt_per_K": {"300 K": [-234, -78, -13, null], "600 K": [-321, -139, -27, null], "900 K": [-372, -183, -43, null]}, "conductivity_over_relaxation_time_1e18_per_ohm_m_s": {"300 K": [0.14, 1.4, 11, null], "600 K": [0.14, 1.3, 11, null], "900 K": [0.13, 1.3, 11, null]}, "fermi_level_above_the_conduction_band_bottom_eV": {"300 K": [-0.01, 0.08, 0.36, null], "600 K": [-0.09, 0.05, 0.36, null], "900 K": [-0.19, 0.01, 0.34, null]}, "conductivity_mass_in_electron_masses": {"300 K": [0.2, 0.2, 0.25, null], "600 K": [0.21, 0.21, 0.25, null], "900 K": [0.22, 0.22, 0.26, null]}, "seebeck_mass_in_electron_masses": {"300 K": [0.19, 0.19, 0.21, null], "600 K": [0.19, 0.2, 0.21, null], "900 K": [0.2, 0.2, 0.21, null]}, "highest_power_factor_over_relaxation_time_1e10_W_per_m_K2_s": {"300 K": 1.8, "600 K": 4.9, "900 K": 8.7}, "doping_at_that_power_factor_per_cm3": {"300 K": 8e+18, "600 K": 2e+19, "900 K": 4e+19}, "seebeck_coefficient_at_that_power_factor_microvolt_per_K": {"300 K": -129, "600 K": -135, "900 K": -137}, "gap_of_these_bands_eV": 2.9}, "ground_state": {"method": "r²SCAN+rVV10", "program": "dft", "energy_above_hull_meV_per_atom": 19, "magnetic_order": "none"}, "notes_on_the_results": {"notes": ["The bands are r²SCAN's, corrected by a fit to HSE06's own levels at 34 k-points. Near the edges the fit misses a point that is left out of it by about 1 meV, on average.", "The bands have a gap of 2.90 eV, against a gap of 2.54 eV in r²SCAN with spin–orbit coupling.", "Within 0.3 eV of their bottom, the conduction bands have minima at Γ (one valley).", "A null Seebeck coefficient at one doping is where the Fermi level would lie over 0.5 eV beyond the gap, which wasn't calculated."], "on_the_method": {"known_error": "In our only tests with gaps over 1 eV in r²SCAN, on three oxides and TiCoSb, whose gaps reach 2.2 eV, it fell short of all 14 measured coefficients, typically by a third."}}, "run_times": {"this_property": ["r²SCAN single point, 2 runs (8 atoms): 6 s (54 k-points) and 11 s (256 k-points) on 4 vCPUs (AMD EPYC).", "r²SCAN single point with band energies, 2 runs (8 atoms, 54 k-points): 6 s (bands at 2 k-points) and 9 s (bands at 19 k-points) on 4 vCPUs.", "r²SCAN+SOC single point with band energies, 3 runs (8 atoms, 54 k-points): from 12 s (bands at 19 k-points) to 49 s (bands at 20 k-points) on 16 vCPUs (AMD EPYC), summing to 87 s.", "r²SCAN+SOC single point with band energies (8 atoms, 54 k-points, bands at 4 k-points): 20 s on 4 vCPUs (AMD EPYC).", "Gaussian-process model of a hybrid's correction to the bands, 3 runs: 1 s each on 4 vCPUs (AMD EPYC), summing to 3 s.", "HSE06+SOC single point with band energies, 2 runs (8 atoms, 3×3×3 k-mesh, light settings): 3.4 min (bands at 12 k-points) and 4.4 min (bands at 18 k-points) on 16 vCPUs (AMD EPYC).", "BoltzTraP2, band interpolation and Boltzmann transport (8 atoms, 20 bands, 67 irreducible k-points): 4 s on 4 vCPUs (AMD EPYC).", "BoltzTraP2, band interpolation and search for valleys (8 atoms, 20 bands, 67 irreducible k-points): 1 s on 4 vCPUs (AMD EPYC).", "Together these used 2.5 vCPU-hours."]}}